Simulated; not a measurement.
{"series": "ZrO2 with 4 Y on cation sites and 2 anion vacancies, in a cell of 32 formula units, as a (001) film", "what_changes": "the strain", "about": "These values are gathered from the members' own records, and the series may have further members that aren't given here. A pair of members is compared in the methods that have both. The methods disagree on it if two put it in opposite orders, each by more than any stated margin, and it's otherwise too close to tell if one is within that margin. Signs are counted likewise. A percentage is null where the mean size is within the margin. Agreement between methods doesn't show that they're right.", "quantities": [{"quantity": "the monoclinic (P2₁/c) phase's energy over that of the polar phase in the film's named orientation, in meV per formula unit"}, {"quantity": "the tetragonal (P4₂/nmc) phase's energy over that of the polar phase in the film's named orientation, in meV per formula unit"}, {"quantity": "the best-oriented polar phase's energy over that of the polar phase in the film's named orientation, in meV per formula unit"}, {"quantity": "the polar phase's gap, in eV", "methods_and_checks": ["DFT, from structures that the learned potential PET-MAD proposed. Each semilocal functional has its own relaxations, and any other method is a single point on those of r²SCAN+rVV10. A film is a bulk cell, strained from its own composition's stress-free polar phase. The gap counts a defect's level. The nearest checks against measurements follow. The HSE06 gap, against a film of Hf0.5Zr0.5O2: 6% too high on 1 value (mark 10%). This met our marks."], "agreement": {"margin": 0.03, "all methods": {"on_each_pair's_order": {"agree": 1, "disagree": 0, "too_close_to_tell": 2}}, "r²SCAN against r²SCAN+rVV10": {"on_each_pair's_order": {"agree": 1, "disagree": 0, "too_close_to_tell": 2}, "mean_difference": 0.05, "mean_absolute_difference_as_percent_of_the_mean_size": 1.3}, "PBEsol against r²SCAN+rVV10": {"on_each_pair's_order": {"agree": 2, "disagree": 0, "too_close_to_tell": 1}, "mean_difference": -0.423, "mean_absolute_difference_as_percent_of_the_mean_size": 10.9}, "HSE06 against r²SCAN+rVV10": {"on_each_pair's_order": {"agree": 2, "disagree": 0, "too_close_to_tell": 1}, "mean_difference": 1.09, "mean_absolute_difference_as_percent_of_the_mean_size": 28.1}, "LDA against r²SCAN+rVV10": {"on_each_pair's_order": {"agree": 1, "disagree": 0}, "mean_difference": -0.44, "mean_absolute_difference_as_percent_of_the_mean_size": 11.4}}}]}